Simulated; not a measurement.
{"material": "amorphous SiO₂/largely crystalline HfO₂ with an oxide layer of 75% Dy and 25% Ce", "family": "dipole layers between amorphous silica and largely crystalline hafnia", "design": {"dopant": "Ce", "codopant": "Dy", "share": 75}, "added_cations_1e14_per_cm2": {"Ce": 1.81, "Dy": 5.44}, "method": "Learned potentials made this structure. NEP89 quenched the two films, and PET-MAD relaxed them, and then, with every mass set to 25 u, melted the middle of the stack at 5000 K, held it at 3200 K for 4.5 ps, cooled it to 1400 K in 9 ps and then to 100 K, and relaxed it. r²SCAN in our DFT code at 500 eV (PAW, Γ point, dipole correction) then relaxed it for up to 12 steps, towards 0.12 eV/Å. Atoms tagged 0 stayed where the potentials put them, and those tagged 2 moved as one body. The undoped stacks' and crystalline oxides' values were calculated beforehand in our DFT code, with the same PAW files. A threshold shift is the vacuum step of a blank, which is the same stack with a layer of HfO₂, less this stack's. The learned potential is poor for open 4f shells, so it melted Y in place of Dy, and only the DFT relaxation tells the two apart. There Dy is trivalent, with its 4f electrons held in the core, so their levels are left out of the gap.", "check_against_measurements": "This method missed its check: for six elements, differences between mean shifts were 0.32 V off, where 0.25 was allowed and predicting no change gives 0.44. That supports a large change's direction, and not its size. The other quantities are unchecked. No measured shift was compared for Ce. Measured with Dy alone, in other stacks: about −0.25 V from a 1 nm cap, of which an unknown share reached the interface (Van Elshocht et al., Journal of Vacuum Science and Technology B 27, 209, 2009).", "limits": "There is no silicon channel, gate metal or fixed charge, and the layer was put at the interface by hand. The potentials have no explicit long-range electrostatics. PET-MAD's energies favour large dipoles more than r²SCAN's do, so it probably exaggerates differences between layers. The slab's free faces can set its gap. The melt's height is fixed by an assumed volume for each oxide, which the added thickness mostly repeats.", "note": "This is one small glass. Its step scatters from glass to glass by 0.6 to 1.2 V, depending on the layer, so only the mean of many is a prediction. A state's shares are as our DFT code divides it among the atoms, and another division would give other shares.", "caution": "Some of these results are doubtful; see the notes after them.", "zero_of_the_shifts": "The blank only adds HfO₂ to HfO₂, which should shift nothing, yet its vacuum step lies 0.26 ± 0.05 V from that of the stack with no layer, for an unknown cause. So the zero of these shifts is unsure by about that much, and those from the blank were mostly more negative than the measured ones.", "threshold_shift_of_all_cells_V": {"mean": -0.515, "standard_error": 0.065, "cells": 123, "mean_from_the_stack_with_no_layer": -0.246}, "r2SCAN": {"vacuum_step_hafnia_less_silica_eV": -0.942, "slab_gap_eV": 1.556, "highest_filled_state_shares": {"O": 0.95, "Si": 0.0, "Hf": 0.05, "Dy": 0.0, "Ce": 0.0}, "lowest_empty_state_shares": {"O": 0.04, "Si": 0.0, "Hf": 0.0, "Dy": 0.0, "Ce": 0.96}, "threshold_shift_V": -1.061, "largest_force_left_eV_per_angstrom": 0.921, "dopants": {"Ce": {"effective_coordination_number": 5.74, "oxygen_bond_angstrom": 2.27, "share_of_its_oxygens_on_Si": 0.46, "share_of_its_oxygens_on_Hf": 0.46}, "Dy": {"effective_coordination_number": 5.9, "oxygen_bond_angstrom": 2.299, "share_of_its_oxygens_on_Si": 0.44, "share_of_its_oxygens_on_Hf": 0.69}}, "Si_O_Si_bridges": 38, "oxygens_on_one_Si": 21, "O_O_bonds": 0}, "structure_from_the_learned_potentials": {"cell_angstrom": [10.5, 10.5, 30.0], "elements": "O O Si O Si Si Si O O O O Si O O O O O O O Si O Si O Si O Si Si O O Si O Si O O O O O Si O O Si O Si Si O O Si O O O O Si Si O O O Si O Si O O O O O O O O Si O Si Si O Hf O O Hf O Hf O O Hf O Hf O O O O O Hf Hf O O Hf O O O O Hf O O Hf O O O O O O O Hf Hf O O O O Hf O Hf O Hf Hf O O Hf Hf Hf O O Hf O O Hf O Hf O O O O Hf O Hf O O O O O Dy O Dy O O Dy O O O O Ce Ce Dy Dy O Dy O O O O", "tags": "011100011011011010010101011011011011110001000101111110110001100010011101221111111222212112211211212112111122122121222221122211212222211122112121111111111111111111111", "positions_angstrom": [[1.367, 3.552, 9.222], [1.636, 5.129, 11.442], [7.041, 4.625, 9.684], [2.512, 2.575, 11.39], [2.68, 0.043, 7.426], [1.785, 3.06, 7.725], [7.221, 2.867, 6.11], [4.973, 6.77, 12.632], [8.981, 9.437, 11.185], [1.906, 1.447, 7.658], [6.481, 10.331, 11.617], [1.078, 0.625, 17.28], [5.672, 4.278, 8.813], [7.352, 6.078, 13.358], [2.61, 7.709, 13.211], [3.459, 10.0, 8.772], [4.635, 9.349, 13.248], [0.466, 3.497, 6.8], [2.461, 7.602, 8.752], [2.332, 1.672, 19.94], [6.526, 1.433, 5.709], [1.046, 0.462, 13.122], [8.234, 2.994, 7.462], [7.422, 9.335, 10.776], [9.153, 5.465, 6.732], [3.991, 8.05, 12.44], [9.014, 2.402, 10.883], [6.089, 9.77, 6.943], [9.493, 1.143, 9.913], [5.626, 0.165, 12.939], [8.081, 5.749, 9.051], [10.178, 10.273, 10.47], [3.135, 3.216, 13.809], [5.876, 3.805, 6.323], [2.636, 0.644, 13.29], [6.963, 7.835, 11.208], [6.418, 5.306, 11.006], [1.371, 3.644, 10.832], [10.291, 7.312, 8.046], [7.688, 7.738, 7.521], [4.943, 3.433, 7.634], [8.466, 1.818, 12.311], [8.811, 6.591, 7.853], [9.366, 3.856, 6.58], [3.839, 0.305, 6.279], [3.784, 8.43, 10.902], [5.399, 0.698, 6.675], [8.158, 1.081, 17.118], [7.816, 4.306, 17.442], [5.334, 3.29, 16.253], [0.427, 1.843, 13.709], [6.529, 6.501, 12.075], [6.226, 4.279, 17.189], [5.242, 8.067, 8.733], [7.883, 3.319, 10.17], [10.352, 3.244, 11.206], [3.756, 8.474, 9.304], [8.5, 3.417, 5.191], [6.584, 8.789, 8.11], [0.407, 9.764, 13.971], [2.012, 5.386, 14.651], [1.533, 9.385, 7.13], [3.312, 3.668, 7.423], [7.314, 9.8, 9.159], [8.531, 3.063, 15.248], [0.505, 9.265, 9.523], [5.182, 1.82, 7.866], [10.195, 8.525, 14.849], [6.528, 0.37, 14.273], [3.307, 2.054, 12.717], [1.046, 8.33, 8.309], [0.757, 0.216, 11.576], [8.445, 9.664, 23.275], [4.947, 0.599, 24.802], [4.731, 1.075, 17.719], [1.149, 3.427, 14.916], [3.347, 0.486, 20.28], [3.846, 2.817, 17.759], [5.817, 5.657, 16.425], [4.477, 6.881, 20.325], [10.242, 3.376, 20.616], [10.192, 5.532, 22.994], [1.44, 4.413, 23.279], [3.195, 0.276, 22.99], [3.193, 5.523, 22.984], [10.019, 7.255, 13.801], [10.195, 0.281, 22.982], [3.032, 5.422, 18.458], [10.498, 7.898, 20.624], [6.695, 6.999, 24.376], [1.443, 0.598, 24.803], [1.354, 9.378, 21.134], [5.161, 0.075, 19.358], [1.44, 3.04, 24.753], [2.693, 3.564, 16.33], [0.043, 4.362, 16.309], [4.94, 3.041, 24.757], [1.086, 6.111, 13.101], [3.192, 2.997, 22.797], [10.46, 10.358, 18.19], [6.521, 3.291, 20.616], [8.442, 5.852, 24.809], [8.318, 4.029, 21.102], [1.358, 4.455, 21.153], [3.23, 3.041, 19.746], [9.156, 2.13, 19.286], [10.193, 8.254, 22.796], [6.694, 8.253, 22.792], [8.81, 6.102, 18.5], [10.194, 7.002, 24.381], [4.944, 5.85, 24.798], [5.118, 9.38, 21.129], [10.195, 3.005, 22.795], [6.533, 1.399, 20.11], [3.195, 6.996, 24.372], [3.194, 8.249, 22.788], [10.196, 1.748, 24.377], [6.696, 0.28, 22.985], [6.695, 1.746, 24.38], [3.153, 5.232, 20.411], [5.113, 8.696, 16.275], [8.445, 0.598, 24.803], [1.444, 9.663, 23.274], [3.194, 1.746, 24.381], [8.663, 0.219, 19.05], [4.969, 4.369, 21.2], [8.444, 8.293, 24.749], [3.186, 8.567, 20.665], [4.943, 8.291, 24.746], [8.446, 3.04, 24.751], [4.944, 4.408, 23.278], [6.695, 5.528, 22.987], [8.444, 4.415, 23.281], [3.868, 8.932, 18.77], [0.021, 7.28, 18.704], [6.87, 6.693, 18.72], [1.446, 8.292, 24.747], [4.945, 9.662, 23.274], [5.617, 3.86, 18.662], [9.329, 2.93, 17.325], [1.446, 5.851, 24.804], [8.781, 9.461, 20.688], [6.689, 3.001, 22.8], [8.799, 6.766, 20.556], [1.989, 1.59, 18.29], [8.746, 5.394, 14.846], [0.949, 1.771, 20.692], [6.885, 9.843, 16.309], [0.292, 1.774, 16.357], [4.832, 1.536, 12.55], [1.222, 6.189, 17.085], [3.29, 6.812, 16.274], [6.884, 9.574, 18.641], [8.819, 9.275, 15.304], [0.901, 8.028, 15.815], [4.773, 7.132, 17.88], [8.729, 1.262, 14.342], [3.059, 8.817, 15.338], [4.101, 4.882, 15.086], [1.887, 6.95, 20.628], [6.872, 7.863, 20.583], [9.086, 6.593, 16.611], [10.425, 4.571, 13.641], [10.052, 4.424, 18.823], [2.131, 10.384, 16.374]]}, "structure_after_r2SCAN": {"cell_angstrom": [10.5, 10.5, 30.0], "elements": "O O Si O Si Si Si O O O O Si O O O O O O O Si O Si O Si O Si Si O O Si O Si O O O O O Si O O Si O Si Si O O Si O O O O Si Si O O O Si O Si O O O O O O O O Si O Si Si O Hf O O Hf O Hf O O Hf O Hf O O O O O Hf Hf O O Hf O O O O Hf O O Hf O O O O O O O Hf Hf O O O O Hf O Hf O Hf Hf O O Hf Hf Hf O O Hf O O Hf O Hf O O O O Hf O Hf O O O O O Dy O Dy O O Dy O O O O Ce Ce Dy Dy O Dy O O O O", "tags": "011100011011011010010101011011011011110001000101111110110001100010011101221111111222212112211211212112111122122121222221122211212222211122112121111111111111111111111", "positions_angstrom": [[1.367, 3.552, 9.222], [1.55, 5.348, 11.301], [7.009, 4.664, 9.707], [2.439, 2.781, 11.469], [2.68, 0.043, 7.426], [1.785, 3.06, 7.725], [7.221, 2.867, 6.11], [4.884, 6.894, 12.687], [8.998, 9.442, 11.149], [1.906, 1.447, 7.658], [6.544, 10.5, 11.57], [1.184, 1.137, 17.257], [5.672, 4.278, 8.813], [7.226, 6.151, 13.359], [2.54, 8.051, 13.106], [3.459, 10.0, 8.772], [4.704, 9.542, 13.173], [0.466, 3.497, 6.8], [2.461, 7.602, 8.752], [2.536, 2.42, 19.741], [6.526, 1.433, 5.709], [0.99, 0.635, 13.152], [8.234, 2.994, 7.462], [7.427, 9.412, 10.78], [9.153, 5.465, 6.732], [3.987, 8.255, 12.437], [9.017, 2.461, 10.877], [6.089, 9.77, 6.943], [9.517, 1.194, 9.916], [5.657, 0.39, 12.852], [8.081, 5.749, 9.051], [10.198, 10.314, 10.474], [3.182, 3.314, 13.896], [5.876, 3.805, 6.323], [2.605, 0.755, 13.314], [6.886, 7.948, 11.254], [6.332, 5.419, 10.976], [1.32, 3.81, 10.817], [10.291, 7.312, 8.046], [7.688, 7.738, 7.521], [4.943, 3.433, 7.634], [8.547, 1.848, 12.305], [8.811, 6.591, 7.853], [9.366, 3.856, 6.58], [3.839, 0.305, 6.279], [3.842, 8.515, 10.878], [5.399, 0.698, 6.675], [8.241, 1.683, 17.044], [7.998, 5.001, 17.031], [5.515, 3.86, 16.016], [0.501, 2.114, 13.654], [6.439, 6.6, 12.067], [6.382, 4.887, 16.961], [5.242, 8.067, 8.733], [7.821, 3.349, 10.208], [10.294, 3.405, 11.154], [3.756, 8.474, 9.304], [8.5, 3.417, 5.191], [6.584, 8.789, 8.11], [0.201, 10.101, 14.077], [2.122, 5.691, 14.303], [1.533, 9.385, 7.13], [3.312, 3.668, 7.423], [7.314, 9.8, 9.159], [8.752, 3.385, 15.098], [0.505, 9.265, 9.523], [5.182, 1.82, 7.866], [9.983, 8.673, 15.11], [6.522, 0.74, 14.17], [3.263, 2.194, 12.75], [1.046, 8.33, 8.309], [0.752, 0.27, 11.604], [8.635, 10.31, 23.078], [5.137, 1.246, 24.605], [5.066, 1.561, 17.458], [1.236, 3.817, 14.77], [3.66, 1.386, 20.197], [4.075, 3.296, 17.477], [5.862, 6.246, 16.259], [4.679, 7.499, 20.2], [10.404, 4.085, 20.422], [10.382, 6.178, 22.796], [1.63, 5.059, 23.082], [3.385, 0.922, 22.793], [3.383, 6.17, 22.787], [9.97, 7.557, 13.82], [10.385, 0.927, 22.785], [3.214, 6.244, 18.34], [10.696, 8.596, 20.378], [6.885, 7.646, 24.178], [1.633, 1.244, 24.606], [1.567, 10.056, 20.9], [5.292, 0.692, 19.27], [1.63, 3.686, 24.556], [2.818, 4.24, 16.271], [0.156, 4.876, 16.125], [5.13, 3.688, 24.56], [1.022, 6.465, 12.92], [3.382, 3.644, 22.6], [10.54, 10.988, 18.219], [6.743, 3.894, 20.44], [8.632, 6.498, 24.612], [8.481, 4.736, 20.92], [1.543, 5.11, 20.952], [3.359, 3.814, 19.388], [9.238, 2.829, 19.161], [10.383, 8.901, 22.599], [6.884, 8.899, 22.595], [8.998, 6.808, 18.277], [10.384, 7.648, 24.184], [5.134, 6.496, 24.601], [5.281, 10.013, 20.969], [10.385, 3.651, 22.598], [6.796, 1.976, 19.924], [3.385, 7.643, 24.175], [3.384, 8.895, 22.591], [10.386, 2.394, 24.18], [6.886, 0.927, 22.788], [6.885, 2.392, 24.183], [3.352, 5.86, 20.263], [5.048, 9.26, 16.15], [8.635, 1.244, 24.606], [1.634, 10.309, 23.077], [3.384, 2.393, 24.184], [8.674, 0.894, 19.002], [5.174, 4.957, 20.982], [8.634, 8.94, 24.551], [3.363, 9.12, 20.518], [5.133, 8.938, 24.549], [8.636, 3.686, 24.553], [5.134, 5.055, 23.081], [6.885, 6.174, 22.79], [8.634, 5.061, 23.083], [4.017, 9.605, 18.665], [0.219, 7.896, 18.466], [7.025, 7.278, 18.496], [1.636, 8.938, 24.55], [5.135, 10.309, 23.077], [5.872, 4.381, 18.435], [9.426, 3.481, 17.167], [1.636, 6.497, 24.607], [8.873, 10.127, 20.607], [6.879, 3.648, 22.602], [8.984, 7.457, 20.27], [2.271, 2.07, 18.121], [8.83, 5.728, 14.728], [1.122, 2.499, 20.426], [6.696, 10.576, 16.308], [0.444, 2.316, 16.34], [4.759, 1.674, 12.408], [1.463, 6.552, 16.925], [3.398, 7.242, 15.963], [6.994, 10.124, 18.565], [8.706, 9.78, 15.409], [0.977, 8.391, 15.749], [4.871, 7.73, 17.677], [8.858, 1.448, 14.371], [2.965, 9.277, 15.158], [4.227, 5.45, 14.839], [2.018, 7.582, 20.476], [7.014, 8.49, 20.385], [9.261, 7.341, 16.267], [10.454, 4.886, 13.503], [10.167, 5.111, 18.615], [2.122, 10.809, 16.313]]}, "notes_on_the_results": {"known_limit": "Where our DFT code holds a lanthanide's 4f shell in the core, it uses pslibrary's PAW files with an added f projector. That projector was set by agreement with VASP, so a repeat in VASP isn't wholly independent. "}, "run_times": ["melt and quench of 2 cells with the learned potential PET-MAD, 64 runs (165 atoms): 2,135 to 6,013 s each on 4 vCPUs (AMD EPYC, Intel Xeon).", "r²SCAN relaxation in our DFT code, 128 runs (165 atoms): 300 to 4,334 s each on 16 vCPUs (AMD EPYC, Intel Xeon).", "HSE06 single point in our DFT code, 4 runs (165 atoms): 596 to 1,143 s each on 16 vCPUs (AMD EPYC, Intel Xeon)."]}